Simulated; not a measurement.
{"formula": "CsPtCuH6", "space_group": "P312", "property": "band gap", "method": {"name": "HSE06, without phonons or spin–orbit coupling, but for the values that name the coupling", "program": "dft", "known_error": "In our tests on nine compounds of Pd, Pt or Ir without moments, none an oxide, fluoride or chloride, HSE06 missed the measured gap by 0.3 eV on average, either way."}, "notes": ["HSE06's band edges were sought on its k-mesh, at points where the ground state's bands lie at or near their edges, and where its own levels pointed to a narrower gap. So a place that symmetry doesn't fix is usually taken from those bands, and is only rough.", "The change that spin–orbit coupling makes to the gap is from HSE06 made self-consistent with it.", "Coordinates of k are in the reciprocal axes of the conventional cell."], "values": {"band_gap_eV": 2.42, "gap_type": "indirect", "valence_top_at": "near k = (0, 0, 0.38)", "conduction_bottom_at": "near k = (0.33, 0.33, 0.14)", "least_direct_gap_eV": 2.81, "least_direct_gap_at": "near k = (0.33, 0.33, 0.33)", "band_gap_with_spin_orbit_eV": 2.34, "least_direct_gap_with_spin_orbit_eV": 2.83}, "structure": {"cell": {"a": 4.735, "c": 6.329}, "sites": [["Cs", "1a", 0, 0, 0], ["Pt", "1d", "1/3", "2/3", 0.5], ["Cu", "1f", "2/3", "1/3", 0.5], ["H", "6l", 0.0281, 0.3835, 0.3576]], "relaxed_in": "r²SCAN", "starting_structure": "a calculated one from the Alexandria database"}, "ground_state": {"method": "r²SCAN", "program": "dft", "energy_above_hull_meV_per_atom": 58, "band_gap_eV": 1.52, "band_gap_with_spin_orbit_eV": 1.46, "magnetic_order": "none"}, "run_times": {"this_property": ["HSE06 single point with band energies, 2 runs (9 atoms): 10 s (48 k-points, bands at 3 k-points) and 19 s (81 k-points, bands at 6 k-points) on 16 vCPUs (Intel Xeon).", "HSE06+SOC single point with band energies (9 atoms, 48 k-points, bands at 3 k-points): 2.8 min on 16 vCPUs (Intel Xeon).", "Together these used 52 vCPU-minutes."]}}